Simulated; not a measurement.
{"formula": "RbAgMgS2", "space_group": "Cmme", "property": "orbital make-up of the electronic states", "method": {"name": "r²SCAN+rVV10, with Löwdin's projections of the states", "program": "our DFT code", "known_error": "In our tests on 61 crystals, our DFT code and VASP agreed within 0.05 eV on a centre and 1 point on a share nine times in ten, but another choice of orbitals often changes a share by 10 to 60% of itself, and typically moves a centre by 0.1 eV, or by 0.3 for an early metal's d and 0.7 for a metal's p."}, "notes": ["Our DFT code projects the states on free atoms' orbitals, made orthogonal by Löwdin's method, and our own script averages over energy, so counts and shares are approximate.", "A shell's centre is the mean energy of the middle 80% of its filled states, over all its element's atoms, and its marks are the means around their 10% and 90% points. Its count includes its share of the bonds, so a formally empty shell has one too.", "Energies are from the valence-band top, and states are counted down to −12 eV, or −17 for Rb 4p and S 3p. A shell may have gaps between its marks, so its centre is a mean and needn't be a level. Weight in a distant band can pull a mark far out, and the centre too.", "The shares of the highest filled and the lowest empty state are means over any states that are degenerate with them. Those within 0.3 eV can differ, since a flatter band nearby can outweigh that state.", "These states are calculated without spin–orbit coupling, which would split Rb 4p.", "The remaining notes are on the crystal's structure and ground state.", "r²SCAN+rVV10 puts Cu's and Ag's filled d levels too high, so such a compound's gap is typically 0.6 to 1.1 eV too narrow, and can close."], "caution": "Some of these results are doubtful; see the notes after them.", "values": {"filled_shells": {"Rb 4p": {"electrons_per_atom": 6.0, "centre_eV": -10.83, "lower_mark_eV": -11.0, "upper_mark_eV": -10.7}, "Ag 4d": {"electrons_per_atom": 9.8, "centre_eV": -3.65, "lower_mark_eV": -4.6, "upper_mark_eV": -1.9}, "S 3p": {"electrons_per_atom": 5.2, "centre_eV": -2.1, "lower_mark_eV": -4.3, "upper_mark_eV": -0.9}}, "shares_within_0.3_eV_of_the_valence_band_top_percent": {"S 3p": 50, "Ag 4d": 34, "the rest": 16}, "shares_within_0.3_eV_of_the_conduction_band_bottom_percent": {"S 3p": 11, "Ag 4d": 4, "the rest": 86}, "shares_of_the_highest_filled_state_percent": {"S 3p": 50, "Ag 4d": 34, "the rest": 16}, "shares_of_the_lowest_empty_state_percent": {"S 3p": 11, "Ag 4d": 6, "the rest": 82}}, "structure": {"cell": {"a": 6.096, "b": 13.746, "c": 6.038}, "sites": [["Rb", "4g", 0, 0.25, 0.2318], ["Ag", "4c", 0, 0, 0], ["Mg", "4b", 0.25, 0, 0.5], ["S", "8m", 0, 0.1101, 0.6997]], "relaxed_in": "r²SCAN+rVV10", "starting_structure": "a calculated one from the Alexandria database"}, "ground_state": {"method": "r²SCAN+rVV10", "program": "our DFT code", "energy_above_hull_meV_per_atom": 4, "magnetic_order": "none"}, "notes_on_the_results": {"notes": ["The highest energy at which Rb 4p holds most of the states is −10.71 eV, and the next band begins 5.80 eV above that.", "The rest of the states lies in shells that aren't named, such as most elements' outer s, or in no orbital, as between the atoms. At the conduction-band bottom it is so large that the named shells are a poor description. Most metals' empty p shells aren't projected on, so their neighbours' counts and shares take in part of that weight."]}, "run_times": {"this_property": ["Our DFT code, r²SCAN+rVV10 single point with density of states (10 atoms, 100 k-points, 900-point k-mesh for the density of states): 12 s on 16 vCPUs (AMD EPYC)."]}}